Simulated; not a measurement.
{"formula": "Sc12RuAl3", "space_group": "P4/mmm", "property": "magnetic ground state among collinear orders", "method": {"name": "r²SCAN", "program": "dft", "known_error": "On metals with no moment on V to Ni or in an f shell in our tests, it told rightly whether a magnet has a net moment or is an antiferromagnet in 4 of 7, gave moments to 7 of 18 that have no magnetic order, and made weak magnets' moments several times too large. Its competing phases and elements may have used any of our builds. Put on one zero, their energies agreed within 0.13 meV per atom in nine of ten, but about one magnetic run in fifty ended in another state."}, "notes": ["The moments are spins alone, and a site's is that within a sphere whose radius is about 0.4 of its atom's shortest bond.", "A label such as Sc1 counts that element's sites, in the structure's order.", "The polarisation is averaged over about 0.1 eV.", "r²SCAN can give a metal moments that are too large, or that the real one lacks, and can choose the wrong order."], "caution": "Some of these results are doubtful; see the notes after them.", "values": {"magnetic_order": "ferrimagnetic", "kind_of_order_is_decided_in_this_method": true, "net_moment_μB_per_formula_unit": 0.28, "magnetisation_T": 0.009, "site_moments_μB": {"Sc1": -0.32, "Sc2": -0.58, "Sc3": 0.5, "Sc4": -0.09, "Sc5": 0.12, "Ru": 0.17, "Al2": -0.04}, "spin_polarisation_at_fermi_level_percent": 5, "list_of_orders": [{"order": "the ground state's order (spins opposed in all of the Sc1–Sc3 pairs at 4.16 Å, all of the Sc2–Sc3 pairs at 4.42 Å and none of the Sc2–Sc2 pairs at 4.47 Å)", "energy_meV_per_magnetic_atom": -7.7}, {"order": "spins opposed in all of the Sc1–Sc3 pairs at 4.16 Å, none of the Sc2–Sc3 pairs at 4.42 Å and none of the Sc2–Sc2 pairs at 4.47 Å", "energy_meV_per_magnetic_atom": 0}, {"order": "spins opposed in half of the Sc2–Sc3 pairs at 4.42 Å and none of the Sc2–Sc2 pairs at 4.47 Å", "energy_meV_per_magnetic_atom": 0.4}]}, "structure": {"cell": {"a": 4.478, "c": 17.079}, "sites": [["Sc", "1a", 0, 0, 0], ["Sc", "1b", 0, 0, 0.5], ["Sc", "2g", 0, 0, 0.2433], ["Sc", "4i", 0, 0.5, 0.1106], ["Sc", "4i", 0, 0.5, 0.3698], ["Ru", "1c", 0.5, 0.5, 0], ["Al", "1d", 0.5, 0.5, 0.5], ["Al", "2h", 0.5, 0.5, 0.2445]], "relaxed_in": "r²SCAN", "starting_structure": "a calculated one from the Alexandria database"}, "ground_state": {"method": "r²SCAN", "program": "dft", "energy_above_hull_meV_per_atom": 98}, "notes_on_the_results": {"notes": ["By their coarse meshes of k-points, the list's energies can be several meV off.", "Spins are opposed in all of the Sc1–Sc3 pairs at 4.16 Å and in all of the Sc2–Sc3 pairs at 4.38 Å.", "This is the lowest state found from 52 collinear starts. The list's distances and energies, per magnetic atom, are from rougher runs with fewer k-points, on the structure relaxed from parallel spins. With the two compared states relaxed and with the full k-points, this state lies 8.6 meV per magnetic atom below the state that parallel spins led to. Some spins of a parallel start turned over by themselves, so there is no relaxed parallel state to compare with. The list leaves out further states, from +34 up. The atoms that count as magnetic here are 1/3 of the Sc."]}}